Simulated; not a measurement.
{"series": "A free film of α (corundum, R-3c) Al2O3 with (01-12) faces, 8 layers of cations thick, at its crystal's own lattice, with both faces ended alike", "what_changes": "the ending", "about": "These values are gathered from the members' own records, and the series may have further members that aren't given here. A pair of members is compared in the methods that have both. The methods disagree on it if two put it in opposite orders, each by more than any stated margin, and it's otherwise too close to tell if one is within that margin. Signs are counted likewise. A percentage is null where the mean size is within the margin. Agreement between methods doesn't show that they're right.", "quantities": [{"quantity": "the film's gap, in eV", "methods_and_checks": [{"for": ["bare"], "about": "Single points, in VASP unless another code is named, on r²SCAN+rVV10 structures that the learned potential PET-MAD searched, at 0 K with static nuclei. One-shot HSE06 is HSE06's energy and levels on r²SCAN+rVV10's orbitals, without self-consistency. The crystals' ionisation energies in HSE06, one-shot or self-consistent, against 9 from photoemission on oxides and GaN: 7% off on average (our mark is 10%), and 3 are too large in size; the changes between them are 71% off (mark 50%), and 24 of 27 go the right way. This missed our marks. A search with twice the effort, from another seed, found a lower form, by over 0.02 J/m², in 0 of 40 bare films that keep their phase. The largest gain was 0.00 J/m², or 0% of their mean surface energy. The records give the forms so found, but a film with no such start may have missed as much. One-shot gaps are wider than self-consistent ones by 10% in TiO2, 32% in CeO2, and within 5% of them in our other compounds that had both."}, {"for": ["1 × (H2O taken up) on each face", "2 × (H2O taken up) on each face", "3 × (H2O taken up) on each face", "1 × (HF taken up) on each face", "2 × (HF taken up) on each face", "1 × (HCl taken up) on each face", "1 × (NH3 taken up) on each face", "1 × (O replaced by NH) on each face"], "about": "Single points, in VASP unless another code is named, on r²SCAN+rVV10 structures that the learned potential PET-MAD searched, at 0 K with static nuclei. One-shot HSE06 is HSE06's energy and levels on r²SCAN+rVV10's orbitals, without self-consistency. The crystals' ionisation energies in HSE06, one-shot or self-consistent, against 9 from photoemission on oxides and GaN: 7% off on average (our mark is 10%), and 3 are too large in size; the changes between them are 71% off (mark 50%), and 24 of 27 go the right way. This missed our marks. A search with twice the effort, from another seed, found a lower form, by over 0.02 J/m², in 3 of 34 films with an ending or moved ions that keep their phase. The largest gain was 0.09 J/m², or 8% of their mean surface energy. The records give the forms so found, but a film with no such start may have missed as much. With hydrogen on the faces, the levels depend on which of several nearly tied arrangements is lowest. In 33 of our first 94 watered films with several forms, those within 0.1 eV of each other differed by over 0.5 eV in the vacuum's step, and by up to 1.9 eV, or 30% of an ionisation energy. One-shot gaps are wider than self-consistent ones by 10% in TiO2, 32% in CeO2, and within 5% of them in our other compounds that had both."}, {"for": ["1 × (O replaced by 2 F) on each face", "1 × (O replaced by 2 Cl) on each face", "1 × (3 O replaced by 2 N) on each face", "1 × (O added as a peroxide) on each face"], "about": "Single points, in VASP unless another code is named, on r²SCAN+rVV10 structures that the learned potential PET-MAD searched, at 0 K with static nuclei. One-shot HSE06 is HSE06's energy and levels on r²SCAN+rVV10's orbitals, without self-consistency. The crystals' ionisation energies in HSE06, one-shot or self-consistent, against 9 from photoemission on oxides and GaN: 7% off on average (our mark is 10%), and 3 are too large in size; the changes between them are 71% off (mark 50%), and 24 of 27 go the right way. This missed our marks. A search with twice the effort, from another seed, found a lower form, by over 0.02 J/m², in 3 of 34 films with an ending or moved ions that keep their phase. The largest gain was 0.09 J/m², or 8% of their mean surface energy. The records give the forms so found, but a film with no such start may have missed as much. One-shot gaps are wider than self-consistent ones by 10% in TiO2, 32% in CeO2, and within 5% of them in our other compounds that had both."}], "members": [{"member": "bare", "r²SCAN+rVV10": 4.84, "one-shot HSE06": 5.85}, {"member": "1 × (H2O taken up) on each face", "note": "It lies on another cut of the crystal than the one that breaks the fewest bonds, on which it ended higher or left its phase. Like films may lie on either cut, and a difference between them can be mainly due to that. The bare film that its change counts from lies on another cut of the crystal, so that change includes rearranging the film from one cut to the other.", "r²SCAN+rVV10": 5.32, "one-shot HSE06": 6.28}, {"member": "2 × (H2O taken up) on each face", "r²SCAN+rVV10": 6.07, "one-shot HSE06": 6.87}, {"member": "3 × (H2O taken up) on each face", "note": "It lies on another cut of the crystal than the one that breaks the fewest bonds, on which it ended higher or left its phase. Like films may lie on either cut, and a difference between them can be mainly due to that. The bare film that its change counts from lies on another cut of the crystal, so that change includes rearranging the film from one cut to the other.", "r²SCAN+rVV10": 5.27, "one-shot HSE06": 6.11}, {"member": "1 × (HF taken up) on each face", "note": "It lies on another cut of the crystal than the one that breaks the fewest bonds, on which it ended higher or left its phase. Like films may lie on either cut, and a difference between them can be mainly due to that. The bare film that its change counts from lies on another cut of the crystal, so that change includes rearranging the film from one cut to the other.", "r²SCAN+rVV10": 5.06, "one-shot HSE06": 6.03}, {"member": "2 × (HF taken up) on each face", "r²SCAN+rVV10": 7.16, "one-shot HSE06": 8.27}, {"member": "1 × (HCl taken up) on each face", "r²SCAN+rVV10": 5.6, "one-shot HSE06": 6.63}, {"member": "1 × (NH3 taken up) on each face", "note": "It lies on another cut of the crystal than the one that breaks the fewest bonds, on which it ended higher or left its phase. Like films may lie on either cut, and a difference between them can be mainly due to that. The bare film that its change counts from lies on another cut of the crystal, so that change includes rearranging the film from one cut to the other.", "r²SCAN+rVV10": 4.64, "one-shot HSE06": 5.52}, {"member": "1 × (O replaced by 2 F) on each face", "note": "It lies on another cut of the crystal than the one that breaks the fewest bonds, on which it ended higher or left its phase. Like films may lie on either cut, and a difference between them can be mainly due to that. The bare film that its change counts from lies on another cut of the crystal, so that change includes rearranging the film from one cut to the other.", "r²SCAN+rVV10": 6.67, "one-shot HSE06": 7.71}, {"member": "1 × (O replaced by 2 Cl) on each face", "note": "It lies on another cut of the crystal than the one that breaks the fewest bonds, on which it ended higher or left its phase. Like films may lie on either cut, and a difference between them can be mainly due to that. The bare film that its change counts from lies on another cut of the crystal, so that change includes rearranging the film from one cut to the other.", "r²SCAN+rVV10": 5.24, "one-shot HSE06": 6.04}, {"member": "1 × (O replaced by NH) on each face", "r²SCAN+rVV10": 4.22, "one-shot HSE06": 5.09}, {"member": "1 × (3 O replaced by 2 N) on each face", "r²SCAN+rVV10": 3.28, "one-shot HSE06": 4.07}, {"member": "1 × (O added as a peroxide) on each face", "note": "It lies on another cut of the crystal than the one that breaks the fewest bonds, on which it ended higher or left its phase. Like films may lie on either cut, and a difference between them can be mainly due to that. The bare film that its change counts from lies on another cut of the crystal, so that change includes rearranging the film from one cut to the other.", "r²SCAN+rVV10": 4.06, "one-shot HSE06": 5.66}], "agreement": {"margin": 0.05, "one-shot HSE06 against r²SCAN+rVV10": {"on_each_member's_sign": {"agree": 13, "disagree": 0}, "on_each_pair's_order": {"agree": 73, "disagree": 2, "too_close_to_tell": 3}, "mean_difference": 0.977, "mean_absolute_difference_as_percent_of_the_mean_size": 18.8, "mean_absolute_difference_in_changes_between_members_as_percent_of_their_mean_size": 17.4}}}, {"quantity": "the crystal's ionisation energy through the film's faces, as their mean, in eV", "methods_and_checks": [{"for": ["bare"], "about": "Single points, in VASP unless another code is named, on r²SCAN+rVV10 structures that the learned potential PET-MAD searched, at 0 K with static nuclei. One-shot HSE06 is HSE06's energy and levels on r²SCAN+rVV10's orbitals, without self-consistency. The crystals' ionisation energies in HSE06, one-shot or self-consistent, against 9 from photoemission on oxides and GaN: 7% off on average (our mark is 10%), and 3 are too large in size; the changes between them are 71% off (mark 50%), and 24 of 27 go the right way. This missed our marks. A search with twice the effort, from another seed, found a lower form, by over 0.02 J/m², in 0 of 40 bare films that keep their phase. The largest gain was 0.00 J/m², or 0% of their mean surface energy. The records give the forms so found, but a film with no such start may have missed as much. One-shot gaps are wider than self-consistent ones by 10% in TiO2, 32% in CeO2, and within 5% of them in our other compounds that had both."}, {"for": ["1 × (H2O taken up) on each face", "2 × (H2O taken up) on each face", "3 × (H2O taken up) on each face", "1 × (HF taken up) on each face", "2 × (HF taken up) on each face", "1 × (HCl taken up) on each face", "1 × (NH3 taken up) on each face", "1 × (O replaced by NH) on each face"], "about": "Single points, in VASP unless another code is named, on r²SCAN+rVV10 structures that the learned potential PET-MAD searched, at 0 K with static nuclei. One-shot HSE06 is HSE06's energy and levels on r²SCAN+rVV10's orbitals, without self-consistency. The crystals' ionisation energies in HSE06, one-shot or self-consistent, against 9 from photoemission on oxides and GaN: 7% off on average (our mark is 10%), and 3 are too large in size; the changes between them are 71% off (mark 50%), and 24 of 27 go the right way. This missed our marks. A search with twice the effort, from another seed, found a lower form, by over 0.02 J/m², in 3 of 34 films with an ending or moved ions that keep their phase. The largest gain was 0.09 J/m², or 8% of their mean surface energy. The records give the forms so found, but a film with no such start may have missed as much. With hydrogen on the faces, the levels depend on which of several nearly tied arrangements is lowest. In 33 of our first 94 watered films with several forms, those within 0.1 eV of each other differed by over 0.5 eV in the vacuum's step, and by up to 1.9 eV, or 30% of an ionisation energy. One-shot gaps are wider than self-consistent ones by 10% in TiO2, 32% in CeO2, and within 5% of them in our other compounds that had both."}, {"for": ["1 × (O replaced by 2 F) on each face", "1 × (O replaced by 2 Cl) on each face", "1 × (3 O replaced by 2 N) on each face", "1 × (O added as a peroxide) on each face"], "about": "Single points, in VASP unless another code is named, on r²SCAN+rVV10 structures that the learned potential PET-MAD searched, at 0 K with static nuclei. One-shot HSE06 is HSE06's energy and levels on r²SCAN+rVV10's orbitals, without self-consistency. The crystals' ionisation energies in HSE06, one-shot or self-consistent, against 9 from photoemission on oxides and GaN: 7% off on average (our mark is 10%), and 3 are too large in size; the changes between them are 71% off (mark 50%), and 24 of 27 go the right way. This missed our marks. A search with twice the effort, from another seed, found a lower form, by over 0.02 J/m², in 3 of 34 films with an ending or moved ions that keep their phase. The largest gain was 0.09 J/m², or 8% of their mean surface energy. The records give the forms so found, but a film with no such start may have missed as much. One-shot gaps are wider than self-consistent ones by 10% in TiO2, 32% in CeO2, and within 5% of them in our other compounds that had both."}], "members": [{"member": "bare", "r²SCAN+rVV10": 7.29, "one-shot HSE06": 8.1}, {"member": "1 × (H2O taken up) on each face", "note": "It lies on another cut of the crystal than the one that breaks the fewest bonds, on which it ended higher or left its phase. Like films may lie on either cut, and a difference between them can be mainly due to that. The bare film that its change counts from lies on another cut of the crystal, so that change includes rearranging the film from one cut to the other.", "r²SCAN+rVV10": 7.23, "one-shot HSE06": 8.04}, {"member": "2 × (H2O taken up) on each face", "r²SCAN+rVV10": 6.78, "one-shot HSE06": 7.59}, {"member": "3 × (H2O taken up) on each face", "note": "It lies on another cut of the crystal than the one that breaks the fewest bonds, on which it ended higher or left its phase. Like films may lie on either cut, and a difference between them can be mainly due to that. The bare film that its change counts from lies on another cut of the crystal, so that change includes rearranging the film from one cut to the other.", "r²SCAN+rVV10": 6.19, "one-shot HSE06": 7.0}, {"member": "1 × (HF taken up) on each face", "note": "It lies on another cut of the crystal than the one that breaks the fewest bonds, on which it ended higher or left its phase. Like films may lie on either cut, and a difference between them can be mainly due to that. The bare film that its change counts from lies on another cut of the crystal, so that change includes rearranging the film from one cut to the other.", "r²SCAN+rVV10": 7.14, "one-shot HSE06": 7.95}, {"member": "2 × (HF taken up) on each face", "r²SCAN+rVV10": 9.85, "one-shot HSE06": 10.66}, {"member": "1 × (HCl taken up) on each face", "r²SCAN+rVV10": 9.11, "one-shot HSE06": 9.92}, {"member": "1 × (NH3 taken up) on each face", "note": "It lies on another cut of the crystal than the one that breaks the fewest bonds, on which it ended higher or left its phase. Like films may lie on either cut, and a difference between them can be mainly due to that. The bare film that its change counts from lies on another cut of the crystal, so that change includes rearranging the film from one cut to the other.", "r²SCAN+rVV10": 6.07, "one-shot HSE06": 6.88}, {"member": "1 × (O replaced by 2 F) on each face", "note": "It lies on another cut of the crystal than the one that breaks the fewest bonds, on which it ended higher or left its phase. Like films may lie on either cut, and a difference between them can be mainly due to that. The bare film that its change counts from lies on another cut of the crystal, so that change includes rearranging the film from one cut to the other.", "r²SCAN+rVV10": 9.45, "one-shot HSE06": 10.26}, {"member": "1 × (O replaced by 2 Cl) on each face", "note": "It lies on another cut of the crystal than the one that breaks the fewest bonds, on which it ended higher or left its phase. Like films may lie on either cut, and a difference between them can be mainly due to that. The bare film that its change counts from lies on another cut of the crystal, so that change includes rearranging the film from one cut to the other.", "r²SCAN+rVV10": 9.88, "one-shot HSE06": 10.69}, {"member": "1 × (O replaced by NH) on each face", "r²SCAN+rVV10": 6.95, "one-shot HSE06": 7.76}, {"member": "1 × (3 O replaced by 2 N) on each face", "r²SCAN+rVV10": 7.46, "one-shot HSE06": 8.27}, {"member": "1 × (O added as a peroxide) on each face", "note": "It lies on another cut of the crystal than the one that breaks the fewest bonds, on which it ended higher or left its phase. Like films may lie on either cut, and a difference between them can be mainly due to that. The bare film that its change counts from lies on another cut of the crystal, so that change includes rearranging the film from one cut to the other.", "r²SCAN+rVV10": 9.43, "one-shot HSE06": 10.24}], "agreement": {"margin": 0.05, "one-shot HSE06 against r²SCAN+rVV10": {"on_each_member's_sign": {"agree": 13, "disagree": 0}, "on_each_pair's_order": {"agree": 76, "disagree": 0, "too_close_to_tell": 2}, "mean_difference": 0.81, "mean_absolute_difference_as_percent_of_the_mean_size": 10.2, "mean_absolute_difference_in_changes_between_members_as_percent_of_their_mean_size": 0.0}}}, {"quantity": "the mean surface stress, in N/m", "methods_and_checks": [{"for": ["bare"], "about": "Single points, in VASP unless another code is named, on r²SCAN+rVV10 structures that the learned potential PET-MAD searched, at 0 K with static nuclei. One-shot HSE06 is HSE06's energy and levels on r²SCAN+rVV10's orbitals, without self-consistency. It hasn't been checked against measurements. A search with twice the effort, from another seed, found a lower form, by over 0.02 J/m², in 0 of 40 bare films that keep their phase. The largest gain was 0.00 J/m², or 0% of their mean surface energy. The records give the forms so found, but a film with no such start may have missed as much."}, {"for": ["1 × (H2O taken up) on each face", "2 × (H2O taken up) on each face", "3 × (H2O taken up) on each face", "1 × (HF taken up) on each face", "2 × (HF taken up) on each face", "1 × (HCl taken up) on each face", "1 × (NH3 taken up) on each face", "1 × (O replaced by 2 F) on each face", "1 × (O replaced by 2 Cl) on each face", "1 × (O replaced by NH) on each face", "1 × (3 O replaced by 2 N) on each face", "1 × (O added as a peroxide) on each face"], "about": "Single points, in VASP unless another code is named, on r²SCAN+rVV10 structures that the learned potential PET-MAD searched, at 0 K with static nuclei. One-shot HSE06 is HSE06's energy and levels on r²SCAN+rVV10's orbitals, without self-consistency. It hasn't been checked against measurements. A search with twice the effort, from another seed, found a lower form, by over 0.02 J/m², in 3 of 34 films with an ending or moved ions that keep their phase. The largest gain was 0.09 J/m², or 8% of their mean surface energy. The records give the forms so found, but a film with no such start may have missed as much."}], "members": [{"member": "bare", "r²SCAN+rVV10": 0.8}, {"member": "1 × (H2O taken up) on each face", "note": "It lies on another cut of the crystal than the one that breaks the fewest bonds, on which it ended higher or left its phase. Like films may lie on either cut, and a difference between them can be mainly due to that. The bare film that its change counts from lies on another cut of the crystal, so that change includes rearranging the film from one cut to the other.", "r²SCAN+rVV10": 3.43}, {"member": "2 × (H2O taken up) on each face", "r²SCAN+rVV10": 0.5}, {"member": "3 × (H2O taken up) on each face", "note": "It lies on another cut of the crystal than the one that breaks the fewest bonds, on which it ended higher or left its phase. Like films may lie on either cut, and a difference between them can be mainly due to that. The bare film that its change counts from lies on another cut of the crystal, so that change includes rearranging the film from one cut to the other.", "r²SCAN+rVV10": 0.06}, {"member": "1 × (HF taken up) on each face", "note": "It lies on another cut of the crystal than the one that breaks the fewest bonds, on which it ended higher or left its phase. Like films may lie on either cut, and a difference between them can be mainly due to that. The bare film that its change counts from lies on another cut of the crystal, so that change includes rearranging the film from one cut to the other.", "r²SCAN+rVV10": 3.72}, {"member": "2 × (HF taken up) on each face", "r²SCAN+rVV10": 0.15}, {"member": "1 × (HCl taken up) on each face", "r²SCAN+rVV10": 0.85}, {"member": "1 × (NH3 taken up) on each face", "note": "It lies on another cut of the crystal than the one that breaks the fewest bonds, on which it ended higher or left its phase. Like films may lie on either cut, and a difference between them can be mainly due to that. The bare film that its change counts from lies on another cut of the crystal, so that change includes rearranging the film from one cut to the other.", "r²SCAN+rVV10": 2.5}, {"member": "1 × (O replaced by 2 F) on each face", "note": "It lies on another cut of the crystal than the one that breaks the fewest bonds, on which it ended higher or left its phase. Like films may lie on either cut, and a difference between them can be mainly due to that. The bare film that its change counts from lies on another cut of the crystal, so that change includes rearranging the film from one cut to the other.", "r²SCAN+rVV10": -0.52}, {"member": "1 × (O replaced by 2 Cl) on each face", "note": "It lies on another cut of the crystal than the one that breaks the fewest bonds, on which it ended higher or left its phase. Like films may lie on either cut, and a difference between them can be mainly due to that. The bare film that its change counts from lies on another cut of the crystal, so that change includes rearranging the film from one cut to the other.", "r²SCAN+rVV10": -3.08}, {"member": "1 × (O replaced by NH) on each face", "r²SCAN+rVV10": -0.92}, {"member": "1 × (3 O replaced by 2 N) on each face", "r²SCAN+rVV10": -0.55}, {"member": "1 × (O added as a peroxide) on each face", "note": "It lies on another cut of the crystal than the one that breaks the fewest bonds, on which it ended higher or left its phase. Like films may lie on either cut, and a difference between them can be mainly due to that. The bare film that its change counts from lies on another cut of the crystal, so that change includes rearranging the film from one cut to the other.", "r²SCAN+rVV10": -1.06}]}, {"quantity": "the mean surface energy of its two faces, against free H2O at 0 K, in J/m²", "methods_and_checks": ["Single points, in VASP unless another code is named, on r²SCAN+rVV10 structures that the learned potential PET-MAD searched, at 0 K with static nuclei. One-shot HSE06 is HSE06's energy and levels on r²SCAN+rVV10's orbitals, without self-consistency. r²SCAN+rVV10's adsorption energies of water, with no vibrations, against 10 heats measured on oxides' powders: 39% off on average (our mark is 25%), and 10 are too large in size; the changes between them are 59% off (mark 50%), and 26 of 33 go the right way. This missed our marks. r²SCAN+rVV10's adsorption energies of water and ammonia, with no vibrations, against 6 from thermal desorption off single faces of TiO2 and MgO: 24% off on average (our mark is 25%), and 5 are too large in size; the changes between them are 40% off (mark 50%), and 6 of 6 go the right way. This met our marks. r²SCAN+rVV10's surface energies with water, against 7 measured on powders: 62% off on average (our mark is 25%), and 0 are too large in size; the changes between them are 92% off (mark 50%), and 13 of 17 go the right way. This missed our marks. A search with twice the effort, from another seed, found a lower form, by over 0.02 J/m², in 3 of 34 films with an ending or moved ions that keep their phase. The largest gain was 0.09 J/m², or 8% of their mean surface energy. The records give the forms so found, but a film with no such start may have missed as much."], "members": [{"member": "1 × (H2O taken up) on each face", "note": "It lies on another cut of the crystal than the one that breaks the fewest bonds, on which it ended higher or left its phase. Like films may lie on either cut, and a difference between them can be mainly due to that. The bare film that its change counts from lies on another cut of the crystal, so that change includes rearranging the film from one cut to the other.", "r²SCAN+rVV10": 0.696, "r²SCAN": 0.562, "PBEsol": 0.477, "LDA": 0.429, "one-shot HSE06": 0.577}, {"member": "2 × (H2O taken up) on each face", "r²SCAN+rVV10": -0.265, "r²SCAN": -0.3, "PBEsol": -0.441, "LDA": -0.793, "one-shot HSE06": -0.171}, {"member": "3 × (H2O taken up) on each face", "note": "It lies on another cut of the crystal than the one that breaks the fewest bonds, on which it ended higher or left its phase. Like films may lie on either cut, and a difference between them can be mainly due to that. The bare film that its change counts from lies on another cut of the crystal, so that change includes rearranging the film from one cut to the other.", "r²SCAN+rVV10": -0.78, "r²SCAN": -0.716, "PBEsol": -0.805, "LDA": -1.413, "one-shot HSE06": -0.427}], "agreement": {"margin": 0.02, "all methods": {"on_each_member's_sign": {"agree": 3, "disagree": 0}, "on_each_pair's_order": {"agree": 3, "disagree": 0}}, "r²SCAN against r²SCAN+rVV10": {"on_each_member's_sign": {"agree": 3, "disagree": 0}, "on_each_pair's_order": {"agree": 3, "disagree": 0}, "mean_difference": -0.035, "mean_absolute_difference_as_percent_of_the_mean_size": 13.4, "mean_absolute_difference_in_changes_between_members_as_percent_of_their_mean_size": 13.4}, "PBEsol against r²SCAN+rVV10": {"on_each_member's_sign": {"agree": 3, "disagree": 0}, "on_each_pair's_order": {"agree": 3, "disagree": 0}, "mean_difference": -0.14, "mean_absolute_difference_as_percent_of_the_mean_size": 24.1, "mean_absolute_difference_in_changes_between_members_as_percent_of_their_mean_size": 13.1}, "LDA against r²SCAN+rVV10": {"on_each_member's_sign": {"agree": 3, "disagree": 0}, "on_each_pair's_order": {"agree": 3, "disagree": 0}, "mean_difference": -0.476, "mean_absolute_difference_as_percent_of_the_mean_size": 82.0, "mean_absolute_difference_in_changes_between_members_as_percent_of_their_mean_size": 24.8}, "one-shot HSE06 against r²SCAN+rVV10": {"on_each_member's_sign": {"agree": 3, "disagree": 0}, "on_each_pair's_order": {"agree": 3, "disagree": 0}, "mean_difference": 0.109, "mean_absolute_difference_as_percent_of_the_mean_size": 32.5, "mean_absolute_difference_in_changes_between_members_as_percent_of_their_mean_size": 32.0}}}, {"quantity": "the film's energy over the compound's usual crystal, against free H2O at 0 K, in meV per cation", "methods_and_checks": ["Single points, in VASP unless another code is named, on r²SCAN+rVV10 structures that the learned potential PET-MAD searched, at 0 K with static nuclei. One-shot HSE06 is HSE06's energy and levels on r²SCAN+rVV10's orbitals, without self-consistency. r²SCAN+rVV10's adsorption energies of water, with no vibrations, against 10 heats measured on oxides' powders: 39% off on average (our mark is 25%), and 10 are too large in size; the changes between them are 59% off (mark 50%), and 26 of 33 go the right way. This missed our marks. r²SCAN+rVV10's adsorption energies of water and ammonia, with no vibrations, against 6 from thermal desorption off single faces of TiO2 and MgO: 24% off on average (our mark is 25%), and 5 are too large in size; the changes between them are 40% off (mark 50%), and 6 of 6 go the right way. This met our marks. r²SCAN+rVV10's surface energies with water, against 7 measured on powders: 62% off on average (our mark is 25%), and 0 are too large in size; the changes between them are 92% off (mark 50%), and 13 of 17 go the right way. This missed our marks. A search with twice the effort, from another seed, found a lower form, by over 0.02 J/m², in 3 of 34 films with an ending or moved ions that keep their phase. The largest gain was 0.09 J/m², or 8% of their mean surface energy. The records give the forms so found, but a film with no such start may have missed as much."], "members": [{"member": "1 × (H2O taken up) on each face", "note": "It lies on another cut of the crystal than the one that breaks the fewest bonds, on which it ended higher or left its phase. Like films may lie on either cut, and a difference between them can be mainly due to that. The bare film that its change counts from lies on another cut of the crystal, so that change includes rearranging the film from one cut to the other.", "r²SCAN+rVV10": 131.9, "r²SCAN": 106.5, "PBEsol": 90.5, "LDA": 81.4, "one-shot HSE06": 109.4}, {"member": "2 × (H2O taken up) on each face", "r²SCAN+rVV10": -50.3, "r²SCAN": -56.8, "PBEsol": -83.6, "LDA": -150.4, "one-shot HSE06": -32.4}, {"member": "3 × (H2O taken up) on each face", "note": "It lies on another cut of the crystal than the one that breaks the fewest bonds, on which it ended higher or left its phase. Like films may lie on either cut, and a difference between them can be mainly due to that. The bare film that its change counts from lies on another cut of the crystal, so that change includes rearranging the film from one cut to the other.", "r²SCAN+rVV10": -147.9, "r²SCAN": -135.7, "PBEsol": -152.8, "LDA": -267.9, "one-shot HSE06": -81.0}], "agreement": {"margin": 3.0, "all methods": {"on_each_member's_sign": {"agree": 3, "disagree": 0}, "on_each_pair's_order": {"agree": 3, "disagree": 0}}, "r²SCAN against r²SCAN+rVV10": {"on_each_member's_sign": {"agree": 3, "disagree": 0}, "on_each_pair's_order": {"agree": 3, "disagree": 0}, "mean_difference": -6.57, "mean_absolute_difference_as_percent_of_the_mean_size": 13.4, "mean_absolute_difference_in_changes_between_members_as_percent_of_their_mean_size": 13.4}, "PBEsol against r²SCAN+rVV10": {"on_each_member's_sign": {"agree": 3, "disagree": 0}, "on_each_pair's_order": {"agree": 3, "disagree": 0}, "mean_difference": -26.5, "mean_absolute_difference_as_percent_of_the_mean_size": 24.1, "mean_absolute_difference_in_changes_between_members_as_percent_of_their_mean_size": 13.0}, "LDA against r²SCAN+rVV10": {"on_each_member's_sign": {"agree": 3, "disagree": 0}, "on_each_pair's_order": {"agree": 3, "disagree": 0}, "mean_difference": -90.2, "mean_absolute_difference_as_percent_of_the_mean_size": 82.0, "mean_absolute_difference_in_changes_between_members_as_percent_of_their_mean_size": 24.8}, "one-shot HSE06 against r²SCAN+rVV10": {"on_each_member's_sign": {"agree": 3, "disagree": 0}, "on_each_pair's_order": {"agree": 3, "disagree": 0}, "mean_difference": 20.8, "mean_absolute_difference_as_percent_of_the_mean_size": 32.5, "mean_absolute_difference_in_changes_between_members_as_percent_of_their_mean_size": 32.0}}}, {"quantity": "the energy of the change from the bare film, against free H2O at 0 K, in eV for each (H2O taken up)", "methods_and_checks": ["Single points, in VASP unless another code is named, on r²SCAN+rVV10 structures that the learned potential PET-MAD searched, at 0 K with static nuclei. One-shot HSE06 is HSE06's energy and levels on r²SCAN+rVV10's orbitals, without self-consistency. r²SCAN+rVV10's adsorption energies of water, with no vibrations, against 10 heats measured on oxides' powders: 39% off on average (our mark is 25%), and 10 are too large in size; the changes between them are 59% off (mark 50%), and 26 of 33 go the right way. This missed our marks. r²SCAN+rVV10's adsorption energies of water and ammonia, with no vibrations, against 6 from thermal desorption off single faces of TiO2 and MgO: 24% off on average (our mark is 25%), and 5 are too large in size; the changes between them are 40% off (mark 50%), and 6 of 6 go the right way. This met our marks. r²SCAN+rVV10's surface energies with water, against 7 measured on powders: 62% off on average (our mark is 25%), and 0 are too large in size; the changes between them are 92% off (mark 50%), and 13 of 17 go the right way. This missed our marks. A search with twice the effort, from another seed, found a lower form, by over 0.02 J/m², in 3 of 34 films with an ending or moved ions that keep their phase. The largest gain was 0.09 J/m², or 8% of their mean surface energy. The records give the forms so found, but a film with no such start may have missed as much."], "members": [{"member": "1 × (H2O taken up) on each face", "note": "It lies on another cut of the crystal than the one that breaks the fewest bonds, on which it ended higher or left its phase. Like films may lie on either cut, and a difference between them can be mainly due to that. The bare film that its change counts from lies on another cut of the crystal, so that change includes rearranging the film from one cut to the other.", "r²SCAN+rVV10": -2.263, "r²SCAN": -2.112, "PBEsol": -2.059, "LDA": -2.434, "one-shot HSE06": -1.858}, {"member": "2 × (H2O taken up) on each face", "r²SCAN+rVV10": -1.861, "r²SCAN": -1.709, "PBEsol": -1.726, "LDA": -2.144, "one-shot HSE06": -1.496}, {"member": "3 × (H2O taken up) on each face", "note": "It lies on another cut of the crystal than the one that breaks the fewest bonds, on which it ended higher or left its phase. Like films may lie on either cut, and a difference between them can be mainly due to that. The bare film that its change counts from lies on another cut of the crystal, so that change includes rearranging the film from one cut to the other.", "r²SCAN+rVV10": -1.501, "r²SCAN": -1.35, "PBEsol": -1.335, "LDA": -1.743, "one-shot HSE06": -1.127}], "agreement": {"margin": 0.03, "all methods": {"on_each_member's_sign": {"agree": 3, "disagree": 0}, "on_each_pair's_order": {"agree": 3, "disagree": 0}}, "r²SCAN against r²SCAN+rVV10": {"on_each_member's_sign": {"agree": 3, "disagree": 0}, "on_each_pair's_order": {"agree": 3, "disagree": 0}, "mean_difference": 0.151, "mean_absolute_difference_as_percent_of_the_mean_size": 8.1, "mean_absolute_difference_in_changes_between_members_as_percent_of_their_mean_size": 0.1}, "PBEsol against r²SCAN+rVV10": {"on_each_member's_sign": {"agree": 3, "disagree": 0}, "on_each_pair's_order": {"agree": 3, "disagree": 0}, "mean_difference": 0.168, "mean_absolute_difference_as_percent_of_the_mean_size": 9.0, "mean_absolute_difference_in_changes_between_members_as_percent_of_their_mean_size": 9.1}, "LDA against r²SCAN+rVV10": {"on_each_member's_sign": {"agree": 3, "disagree": 0}, "on_each_pair's_order": {"agree": 3, "disagree": 0}, "mean_difference": -0.232, "mean_absolute_difference_as_percent_of_the_mean_size": 12.4, "mean_absolute_difference_in_changes_between_members_as_percent_of_their_mean_size": 14.7}, "one-shot HSE06 against r²SCAN+rVV10": {"on_each_member's_sign": {"agree": 3, "disagree": 0}, "on_each_pair's_order": {"agree": 3, "disagree": 0}, "mean_difference": 0.381, "mean_absolute_difference_as_percent_of_the_mean_size": 20.3, "mean_absolute_difference_in_changes_between_members_as_percent_of_their_mean_size": 5.2}}}, {"quantity": "the mean surface energy of its two faces, against free HF at 0 K, in J/m²", "methods_and_checks": ["Single points, in VASP unless another code is named, on r²SCAN+rVV10 structures that the learned potential PET-MAD searched, at 0 K with static nuclei. One-shot HSE06 is HSE06's energy and levels on r²SCAN+rVV10's orbitals, without self-consistency. It hasn't been checked against measurements. A search with twice the effort, from another seed, found a lower form, by over 0.02 J/m², in 3 of 34 films with an ending or moved ions that keep their phase. The largest gain was 0.09 J/m², or 8% of their mean surface energy. The records give the forms so found, but a film with no such start may have missed as much."], "members": [{"member": "1 × (HF taken up) on each face", "note": "It lies on another cut of the crystal than the one that breaks the fewest bonds, on which it ended higher or left its phase. Like films may lie on either cut, and a difference between them can be mainly due to that. The bare film that its change counts from lies on another cut of the crystal, so that change includes rearranging the film from one cut to the other.", "r²SCAN+rVV10": 0.585, "r²SCAN": 0.422, "PBEsol": 0.428, "LDA": 0.44, "one-shot HSE06": 0.432}, {"member": "2 × (HF taken up) on each face", "r²SCAN+rVV10": -0.777, "r²SCAN": -0.862, "PBEsol": -0.781, "LDA": -1.027, "one-shot HSE06": -0.72}], "agreement": {"margin": 0.02, "all methods": {"on_each_member's_sign": {"agree": 2, "disagree": 0}, "on_each_pair's_order": {"agree": 1, "disagree": 0}}, "r²SCAN against r²SCAN+rVV10": {"on_each_member's_sign": {"agree": 2, "disagree": 0}, "on_each_pair's_order": {"agree": 1, "disagree": 0}, "mean_difference": -0.124, "mean_absolute_difference_as_percent_of_the_mean_size": 18.2, "mean_absolute_difference_in_changes_between_members_as_percent_of_their_mean_size": 5.7}, "PBEsol against r²SCAN+rVV10": {"on_each_member's_sign": {"agree": 2, "disagree": 0}, "on_each_pair's_order": {"agree": 1, "disagree": 0}, "mean_difference": -0.0805, "mean_absolute_difference_as_percent_of_the_mean_size": 11.8, "mean_absolute_difference_in_changes_between_members_as_percent_of_their_mean_size": 11.2}, "LDA against r²SCAN+rVV10": {"on_each_member's_sign": {"agree": 2, "disagree": 0}, "on_each_pair's_order": {"agree": 1, "disagree": 0}, "mean_difference": -0.197, "mean_absolute_difference_as_percent_of_the_mean_size": 29.0, "mean_absolute_difference_in_changes_between_members_as_percent_of_their_mean_size": 7.7}, "one-shot HSE06 against r²SCAN+rVV10": {"on_each_member's_sign": {"agree": 2, "disagree": 0}, "on_each_pair's_order": {"agree": 1, "disagree": 0}, "mean_difference": -0.048, "mean_absolute_difference_as_percent_of_the_mean_size": 15.4, "mean_absolute_difference_in_changes_between_members_as_percent_of_their_mean_size": 15.4}}}, {"quantity": "the film's energy over the compound's usual crystal, against free HF at 0 K, in meV per cation", "methods_and_checks": ["Single points, in VASP unless another code is named, on r²SCAN+rVV10 structures that the learned potential PET-MAD searched, at 0 K with static nuclei. One-shot HSE06 is HSE06's energy and levels on r²SCAN+rVV10's orbitals, without self-consistency. It hasn't been checked against measurements. A search with twice the effort, from another seed, found a lower form, by over 0.02 J/m², in 3 of 34 films with an ending or moved ions that keep their phase. The largest gain was 0.09 J/m², or 8% of their mean surface energy. The records give the forms so found, but a film with no such start may have missed as much."], "members": [{"member": "1 × (HF taken up) on each face", "note": "It lies on another cut of the crystal than the one that breaks the fewest bonds, on which it ended higher or left its phase. Like films may lie on either cut, and a difference between them can be mainly due to that. The bare film that its change counts from lies on another cut of the crystal, so that change includes rearranging the film from one cut to the other.", "r²SCAN+rVV10": 111.0, "r²SCAN": 80.0, "PBEsol": 81.3, "LDA": 83.4, "one-shot HSE06": 82.0}, {"member": "2 × (HF taken up) on each face", "r²SCAN+rVV10": -147.4, "r²SCAN": -163.4, "PBEsol": -148.1, "LDA": -194.7, "one-shot HSE06": -136.6}], "agreement": {"margin": 3.0, "all methods": {"on_each_member's_sign": {"agree": 2, "disagree": 0}, "on_each_pair's_order": {"agree": 1, "disagree": 0}}, "r²SCAN against r²SCAN+rVV10": {"on_each_member's_sign": {"agree": 2, "disagree": 0}, "on_each_pair's_order": {"agree": 1, "disagree": 0}, "mean_difference": -23.5, "mean_absolute_difference_as_percent_of_the_mean_size": 18.2, "mean_absolute_difference_in_changes_between_members_as_percent_of_their_mean_size": 5.8}, "PBEsol against r²SCAN+rVV10": {"on_each_member's_sign": {"agree": 2, "disagree": 0}, "on_each_pair's_order": {"agree": 1, "disagree": 0}, "mean_difference": -15.2, "mean_absolute_difference_as_percent_of_the_mean_size": 11.8, "mean_absolute_difference_in_changes_between_members_as_percent_of_their_mean_size": 11.2}, "LDA against r²SCAN+rVV10": {"on_each_member's_sign": {"agree": 2, "disagree": 0}, "on_each_pair's_order": {"agree": 1, "disagree": 0}, "mean_difference": -37.4, "mean_absolute_difference_as_percent_of_the_mean_size": 29.0, "mean_absolute_difference_in_changes_between_members_as_percent_of_their_mean_size": 7.6}, "one-shot HSE06 against r²SCAN+rVV10": {"on_each_member's_sign": {"agree": 2, "disagree": 0}, "on_each_pair's_order": {"agree": 1, "disagree": 0}, "mean_difference": -9.1, "mean_absolute_difference_as_percent_of_the_mean_size": 15.4, "mean_absolute_difference_in_changes_between_members_as_percent_of_their_mean_size": 15.4}}}, {"quantity": "the energy of the change from the bare film, against free HF at 0 K, in eV for each (HF taken up)", "methods_and_checks": ["Single points, in VASP unless another code is named, on r²SCAN+rVV10 structures that the learned potential PET-MAD searched, at 0 K with static nuclei. One-shot HSE06 is HSE06's energy and levels on r²SCAN+rVV10's orbitals, without self-consistency. It hasn't been checked against measurements. A search with twice the effort, from another seed, found a lower form, by over 0.02 J/m², in 3 of 34 films with an ending or moved ions that keep their phase. The largest gain was 0.09 J/m², or 8% of their mean surface energy. The records give the forms so found, but a film with no such start may have missed as much."], "members": [{"member": "1 × (HF taken up) on each face", "note": "It lies on another cut of the crystal than the one that breaks the fewest bonds, on which it ended higher or left its phase. Like films may lie on either cut, and a difference between them can be mainly due to that. The bare film that its change counts from lies on another cut of the crystal, so that change includes rearranging the film from one cut to the other.", "r²SCAN+rVV10": -2.431, "r²SCAN": -2.324, "PBEsol": -2.133, "LDA": -2.419, "one-shot HSE06": -2.077}, {"member": "2 × (HF taken up) on each face", "r²SCAN+rVV10": -2.249, "r²SCAN": -2.136, "PBEsol": -1.984, "LDA": -2.322, "one-shot HSE06": -1.913}], "agreement": {"margin": 0.03, "all methods": {"on_each_member's_sign": {"agree": 2, "disagree": 0}, "on_each_pair's_order": {"agree": 1, "disagree": 0}}, "r²SCAN against r²SCAN+rVV10": {"on_each_member's_sign": {"agree": 2, "disagree": 0}, "on_each_pair's_order": {"agree": 1, "disagree": 0}, "mean_difference": 0.11, "mean_absolute_difference_as_percent_of_the_mean_size": 4.7, "mean_absolute_difference_in_changes_between_members_as_percent_of_their_mean_size": 3.3}, "PBEsol against r²SCAN+rVV10": {"on_each_member's_sign": {"agree": 2, "disagree": 0}, "on_each_pair's_order": {"agree": 1, "disagree": 0}, "mean_difference": 0.282, "mean_absolute_difference_as_percent_of_the_mean_size": 12.0, "mean_absolute_difference_in_changes_between_members_as_percent_of_their_mean_size": 18.1}, "LDA against r²SCAN+rVV10": {"on_each_member's_sign": {"agree": 2, "disagree": 0}, "on_each_pair's_order": {"agree": 1, "disagree": 0}, "mean_difference": -0.0305, "mean_absolute_difference_as_percent_of_the_mean_size": 1.8, "mean_absolute_difference_in_changes_between_members_as_percent_of_their_mean_size": 46.7}, "one-shot HSE06 against r²SCAN+rVV10": {"on_each_member's_sign": {"agree": 2, "disagree": 0}, "on_each_pair's_order": {"agree": 1, "disagree": 0}, "mean_difference": 0.345, "mean_absolute_difference_as_percent_of_the_mean_size": 14.7, "mean_absolute_difference_in_changes_between_members_as_percent_of_their_mean_size": 9.9}}}, {"quantity": "the mean surface energy of its two faces, against free NH3 and H2O at 0 K, in J/m²", "methods_and_checks": ["Single points, in VASP unless another code is named, on r²SCAN+rVV10 structures that the learned potential PET-MAD searched, at 0 K with static nuclei. One-shot HSE06 is HSE06's energy and levels on r²SCAN+rVV10's orbitals, without self-consistency. It hasn't been checked against measurements. A search with twice the effort, from another seed, found a lower form, by over 0.02 J/m², in 3 of 34 films with an ending or moved ions that keep their phase. The largest gain was 0.09 J/m², or 8% of their mean surface energy. The records give the forms so found, but a film with no such start may have missed as much."], "members": [{"member": "1 × (O replaced by NH) on each face", "r²SCAN+rVV10": 2.979, "r²SCAN": 2.769, "PBEsol": 2.549, "LDA": 2.736, "one-shot HSE06": 2.56}, {"member": "1 × (3 O replaced by 2 N) on each face", "r²SCAN+rVV10": 6.586, "r²SCAN": 6.289, "PBEsol": 5.788, "LDA": 6.338, "one-shot HSE06": 5.809}], "agreement": {"margin": 0.02, "all methods": {"on_each_member's_sign": {"agree": 2, "disagree": 0}, "on_each_pair's_order": {"agree": 1, "disagree": 0}}, "r²SCAN against r²SCAN+rVV10": {"on_each_member's_sign": {"agree": 2, "disagree": 0}, "on_each_pair's_order": {"agree": 1, "disagree": 0}, "mean_difference": -0.254, "mean_absolute_difference_as_percent_of_the_mean_size": 5.3, "mean_absolute_difference_in_changes_between_members_as_percent_of_their_mean_size": 2.4}, "PBEsol against r²SCAN+rVV10": {"on_each_member's_sign": {"agree": 2, "disagree": 0}, "on_each_pair's_order": {"agree": 1, "disagree": 0}, "mean_difference": -0.614, "mean_absolute_difference_as_percent_of_the_mean_size": 12.8, "mean_absolute_difference_in_changes_between_members_as_percent_of_their_mean_size": 10.2}, "LDA against r²SCAN+rVV10": {"on_each_member's_sign": {"agree": 2, "disagree": 0}, "on_each_pair's_order": {"agree": 1, "disagree": 0}, "mean_difference": -0.246, "mean_absolute_difference_as_percent_of_the_mean_size": 5.1, "mean_absolute_difference_in_changes_between_members_as_percent_of_their_mean_size": 0.1}, "one-shot HSE06 against r²SCAN+rVV10": {"on_each_member's_sign": {"agree": 2, "disagree": 0}, "on_each_pair's_order": {"agree": 1, "disagree": 0}, "mean_difference": -0.598, "mean_absolute_difference_as_percent_of_the_mean_size": 12.5, "mean_absolute_difference_in_changes_between_members_as_percent_of_their_mean_size": 9.9}}}, {"quantity": "the film's energy over the compound's usual crystal, against free NH3 and H2O at 0 K, in meV per cation", "methods_and_checks": ["Single points, in VASP unless another code is named, on r²SCAN+rVV10 structures that the learned potential PET-MAD searched, at 0 K with static nuclei. One-shot HSE06 is HSE06's energy and levels on r²SCAN+rVV10's orbitals, without self-consistency. It hasn't been checked against measurements. A search with twice the effort, from another seed, found a lower form, by over 0.02 J/m², in 3 of 34 films with an ending or moved ions that keep their phase. The largest gain was 0.09 J/m², or 8% of their mean surface energy. The records give the forms so found, but a film with no such start may have missed as much."], "members": [{"member": "1 × (O replaced by NH) on each face", "r²SCAN+rVV10": 564.9, "r²SCAN": 525.0, "PBEsol": 483.3, "LDA": 518.9, "one-shot HSE06": 485.5}, {"member": "1 × (3 O replaced by 2 N) on each face", "r²SCAN+rVV10": 1249.0, "r²SCAN": 1192.6, "PBEsol": 1097.6, "LDA": 1201.9, "one-shot HSE06": 1101.6}], "agreement": {"margin": 3.0, "all methods": {"on_each_member's_sign": {"agree": 2, "disagree": 0}, "on_each_pair's_order": {"agree": 1, "disagree": 0}}, "r²SCAN against r²SCAN+rVV10": {"on_each_member's_sign": {"agree": 2, "disagree": 0}, "on_each_pair's_order": {"agree": 1, "disagree": 0}, "mean_difference": -48.2, "mean_absolute_difference_as_percent_of_the_mean_size": 5.3, "mean_absolute_difference_in_changes_between_members_as_percent_of_their_mean_size": 2.4}, "PBEsol against r²SCAN+rVV10": {"on_each_member's_sign": {"agree": 2, "disagree": 0}, "on_each_pair's_order": {"agree": 1, "disagree": 0}, "mean_difference": -117.0, "mean_absolute_difference_as_percent_of_the_mean_size": 12.8, "mean_absolute_difference_in_changes_between_members_as_percent_of_their_mean_size": 10.2}, "LDA against r²SCAN+rVV10": {"on_each_member's_sign": {"agree": 2, "disagree": 0}, "on_each_pair's_order": {"agree": 1, "disagree": 0}, "mean_difference": -46.5, "mean_absolute_difference_as_percent_of_the_mean_size": 5.1, "mean_absolute_difference_in_changes_between_members_as_percent_of_their_mean_size": 0.2}, "one-shot HSE06 against r²SCAN+rVV10": {"on_each_member's_sign": {"agree": 2, "disagree": 0}, "on_each_pair's_order": {"agree": 1, "disagree": 0}, "mean_difference": -113.0, "mean_absolute_difference_as_percent_of_the_mean_size": 12.5, "mean_absolute_difference_in_changes_between_members_as_percent_of_their_mean_size": 9.9}}}]}